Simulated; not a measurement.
{"formula": "K3ReClF6", "space_group": "P4/mbm", "property": "lattice thermal conductivity", "of": {"temperature_K": 300}, "method": {"name": "harmonic phonons by finite displacements in r²SCAN", "program": "Our DFT code for the forces and phonopy 4.13 for the interpolation, with our own scripts for the force constants and sums", "known_error": "In our tests of r²SCAN, 11 of 136 crystals with a measured structure had an imaginary mode, and in 7 crystals whose lowest mode was at 20i to 73i cm⁻¹, VASP's lay within 9 cm⁻¹ of it."}, "notes": ["The values leave out spin–orbit coupling.", "The remaining notes are on the crystal's structure and ground state.", "With spin–orbit coupling a gap in r²SCAN is usually too narrow, so it needn't be nearer the real one than the gap without.", "The magnetic orders were compared without spin–orbit coupling, which is strong on Re, and can change which is lowest.", "r²SCAN can choose the wrong magnetic order, or give one to a crystal that really has none."], "caution": "Some of these results are doubtful; see the notes after them.", "values": {"conductivity_W_per_m_K": null}, "structure": {"cell": {"a": 8.187, "c": 5.991}, "sites": [["K", "2a", 0, 0, 0], ["K", "4h", 0.178, 0.678, 0.5], ["Re", "2d", 0, 0.5, 0], ["Cl", "2b", 0, 0, 0.5], ["F", "4g", 0.1693, 0.6693, 0], ["F", "8k", 0.3859, 0.8859, 0.2427]], "relaxed_in": "r²SCAN", "starting_structure": "a calculated one from the Materials Project"}, "ground_state": {"method": "r²SCAN", "program": "our DFT code", "energy_above_hull_meV_per_atom": 22, "magnetic_order": "ferromagnetic", "kind_of_order_is_decided_in_this_method": false}, "notes_on_the_results": {"notes": ["No conductivity was calculated, since the Boltzmann equation needs every phonon to be real.", "There are imaginary modes at 6 of the 6 wavevectors that were calculated. The lowest calculated mode is 48i cm⁻¹ at M. It has 67% of its kinetic energy on F and 31% on K, and moves the atoms mostly perpendicular to c. So the crystal would distort at 0 K, unless zero-point motion prevents it. Heat can make such a structure stable, which harmonic phonons can't show.", "The remaining notes are on the crystal's structure and ground state.", "The magnetic order is undecided, since the lowest states are too close to rank with confidence.", "The gap depends on the order: in r²SCAN and on the same k-points, another state, with opposed spins and no net moment, has a gap that is 0.06 eV wider.", "Without a U, the gap in r²SCAN of a compound with moments on an open d shell can be several times too narrow."]}, "run_times": {"this_property": ["Our DFT code, r²SCAN single point (22 atoms, 64 k-points, spin-polarised): 41 s on 4 vCPUs (AMD EPYC).", "Our DFT code, r²SCAN single point, 52 runs (spin-polarised): from 22 s (22 atoms, 64 k-points) to 80 s (44 atoms, 32 k-points) on 16 vCPUs (AMD EPYC), summing to 43 min.", "Our DFT code, PBEsol+U single point (22 atoms, 24 k-points, spin-polarised): 12 s on 4 vCPUs (AMD EPYC).", "Our DFT code, PBEsol+U single point (22 atoms, 175 k-points, spin-polarised): 11 s on 16 vCPUs (AMD EPYC).", "Our DFT code, PBEsol+U relaxation (22 atoms, 24 k-points, spin-polarised, 4 steps): 21 s on 4 vCPUs (AMD EPYC).", "Our DFT code, PBEsol+U single point with band energies, 2 runs (22 atoms, 175 k-points, spin-polarised): 20 s (bands at 36 k-points) and 32 s (bands at 59 k-points) on 16 vCPUs.", "Our DFT code, PBEsol+U DFPT permittivity and Born charges with their ground state (22 atoms, 24 k-points, further k-points of its own for the field's response, spin-polarised): 32 s on 16 vCPUs (AMD EPYC).", "phonopy, phonon spectrum and thermal properties from given force constants (22 atoms): 4 s on 4 vCPUs (AMD EPYC).", "phonopy, phonon density of states from given force constants (22 atoms): 3 s on 4 vCPUs (AMD EPYC).", "Together these used 12 vCPU-hours."]}}